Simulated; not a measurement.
{"subject": "A step of wet etching: the Si–Si bond of SiH₂(SiH₃)–SiH₃, attacked in water by OH⁻, with 2 further water molecules", "context": "The cluster is a free molecule that stands for one site of silicon, with no lattice to hold it. The etchant is met in TMAH, KOH and ammonia baths. Clusters and etchants are crossed systematically, so this needn't be a workable etch, and one step's rate isn't a film's etch rate.", "cluster_smiles": "[SiH3][SiH2:1][SiH3:2]", "etchant_smiles": "[OH-:3]", "numbered_atoms": "1 is the centre, 2 leaves it, and 3 or an atom like it attacks. Protons on N, O, S and halogens are free to move, so the names are of the starting forms.", "total_charge": -1, "method": {"search": "A learned potential (OrbMol-v2), with a correction for the solvent that we fitted to DFT, searched at random for the complexes, intermediates and saddles, with protons passing directly or by way of the other molecules. It kept only paths on which the named etchant breaks the named bond, though a water may bind the centre too, and which leave the cluster's other bonds whole. So an attack by another of the molecules, on another bond or on a capping group may be faster. Most of that search ran on a quicker network that we taught to copy the potential, which then refined the lowest. All structures are closed shells, so no path by way of radicals, or of the solid's own electrons and holes, was searched.", "structures_and_vibrations": "B3LYP-D4 in PySCF, in a C-PCM continuum of water with SMD's radii (but at least 2 Å for metals), then converged the lowest candidates, followed each saddle downhill to both its ends by relaxations in short steps, and gave the vibrations, by differences of its forces. Its basis is def2-SVP on H to F, and def2-TZVP on heavier atoms without the main groups' f functions, with diffuse functions on N, chalcogens and halogens. Every structure, vibration and energy here is from DFT or beyond. ", "energies": "Final energies are single points by PySCF, in the def2-TZVPD basis with density fitting, in SMD's continuum of water at 25 °C, with SMD18's radii for Br and I and at least 2 Å for each metal. Elements past Kr have def2's scalar-relativistic core potentials, and there is no other relativity, no spin–orbit coupling and no counterpoise correction. The second continuum is C-PCM, with 1.2 times the van der Waals radii (1.32 Å for H, and at least 2.4 Å for metals) and no surface tensions. The values in a vacuum are on the same structures. There most ions with two or more negative charges don't bind their last electrons, which only the basis holds in. CCSD(T) is a composite estimate of its basis limit in a vacuum, with ωB97M-V's solvation energy added: Hartree–Fock in quadruple zeta, MP2's correlation extrapolated from triple and quadruple zeta (both by PySCF), and Psi4's DLPNO-CCSD(T) less its local MP2 in triple zeta, with its normal cut-offs, but for a tight one on pairs and looser ones on triples. The bases are jun-cc-pV(n+d)Z for H, B to F and Al to Cl, cc-pwCVnZ for the d block, and aug-cc-pwCVnZ less its highest diffuse shell for the heavier p block, with core potentials from Cu on. The d block's outer cores and the heavier p block's d shells are correlated, and other cores are frozen. On 14 small reactions of ours, the local approximation was 0.014 eV (0.6% of their mean size) from canonical CCSD(T) on average, and at most 0.04 eV (3%), and bound every complex a little too weakly.", "charges_and_bond_orders": "Charges, Wiberg's bond orders (both in intrinsic atomic orbitals) and frontier levels are ωB97M-V's in SMD. Atoms are numbered by their lines in that point's own structure, and angles are in degrees.", "free_energies": "A free energy adds to each method's energy the zero-point and thermal terms of a rigid rotor and harmonic oscillator, with Grimme's free-rotor entropy for soft modes, at 1 mol/L. Each state is the lowest arrangement that was found for it, with no symmetry number or entropy of conformers, so values are for one bond. Changes of conformer and of hydrogen bonds, the moves of protons away from an intermediate's centre or within the reactants' and products' complexes, and a metal's uptake of water are all taken to be fast.", "barriers_and_rates": "The barrier is the largest rise in free energy along the path, from the separate reactants, their complex, or any intermediate that is reached before that rise's top. B3LYP-D4, with estimated thermal terms, judges which minima off the path are so reached. But where such a minimum seemed deep enough to raise the barrier, and its way in lay within about 30 kJ/mol of that top, ωB97M-V at 25 °C settles it for all methods. Every method's barrier is along the path that is lowest by ωB97M-V, which needn't be its own lowest. Rates are Eyring's, with no tunnelling or recrossing. The continuum is that of pure water at 25 °C at every temperature, which is a rough stand-in for a hot or concentrated bath, and its own entropy is counted in the energy. Bringing molecules together costs a gas's entropy here, so a barrier from the separate reactants probably grows too fast with temperature, by roughly 15 kJ/mol in 100 K, and these rates give no reliable activation energy."}, "known_errors": "These calculations missed their check against measurements, in every method. On 31 measured rates of molecules in water, ωB97M-V's barriers are 13 kJ/mol (17%) off on average, which is over a hundredfold in rate. It orders 49 of 53 clearly different pairs of molecules' rates rightly, but its differences are about as far off as the measured ones are large. Against 19 etch rates of Si, Ge and their compounds, each taken as one site's barrier, it's 27 kJ/mol (30%) off, and orders only 16 of 21 clear pairs rightly, so it doesn't predict selectivities. Its 22 activation energies are 30 kJ/mol (51%) too low on average. No molecule tested an oxidation, fluoride's attack on Si, or any bond of Si or Ge but Si–O, and nothing tested HfO₂, ZrO₂, a low-k film or any III–V compound but AlN. For Si–Si and Si–H bonds, ωB97M-V's barriers are 4 kJ/mol (5%) off on average against five etch rates of silicon, in baths with no oxidant. Water's own path also runs in such a bath, so a barrier above water's doesn't mean that this etchant slows the step. In our own tests, three new searches in place of the one, with an earlier and less thorough way of following them up, moved 102 barriers by 4 kJ/mol (6%) on average, 13 of them by over 10, and by at most 26. Converging and vibrating the structures again in a triple-zeta basis on every atom moved 21 smaller cases' barriers by 1.2 kJ/mol (1.4%) on average, and by at most 4. The forces leave out the grid's response. Adding it, on a finer grid, moved 34 structures' free energies by 0.3 kJ/mol on average (0.4% of a typical barrier), and by at most 3.", "separate_reactants": {"about": "The zero of every level is the cluster alone at 1 mol/L, and the etchant together with its waters at 1 mol/L, each in the continuum.", "cluster": {"centre": "Si2", "centre's_charge": 0.2, "centre's_neighbours": [{"atoms": "Si2–Si3", "group": "SiH₃, which leaves", "length_ang": 2.348, "bond_order": 1.01, "charge": 0.4}, {"atoms": "Si2–Si1", "group": "SiH₃", "length_ang": 2.347, "bond_order": 1.01, "charge": 0.4, "angle_from_the_leaving_atom": 111}, {"atoms": "Si2–H7", "group": "H", "length_ang": 1.489, "bond_order": 0.96, "charge": -0.11, "angle_from_the_leaving_atom": 110}, {"atoms": "Si2–H8", "group": "H", "length_ang": 1.489, "bond_order": 0.96, "charge": -0.11, "angle_from_the_leaving_atom": 110}], "highest_filled_eV": -9.796, "lowest_empty_eV": 1.121}, "etchant_with_its_waters": {"molecules": "OH⁻ + 2 H₂O", "highest_filled_eV": -9.597}}, "mechanism": "associative: the centre takes a new group, and the bond breaks afterwards", "lowest_path_found": [{"point": "the reactants' complex", "molecules": "Si₃H₈ + OH⁻ + 2 H₂O", "free_energy_at_25_C_kJ_per_mol": {"ωB97M-V": 31.2, "PBE0-D3(BJ)": 32.4, "r²SCAN-D4": 30.1, "LC-ωPBE-D3(BJ)": 31.8, "CCSD(T)": 33.1, "ωB97M-V in C-PCM": 37.8}, "energy_without_thermal_terms_by_ωB97M-V_kJ_per_mol": -19.7, "centre": "Si2", "centre's_charge": 0.19, "centre's_neighbours": [{"atoms": "Si2–Si3", "group": "SiH₃, which leaves", "length_ang": 2.347, "bond_order": 1.01, "charge": 0.39}, {"atoms": "Si2–Si1", "group": "SiH₃", "length_ang": 2.347, "bond_order": 1.01, "charge": 0.39, "angle_from_the_leaving_atom": 110}, {"atoms": "Si2–H10", "group": "H", "length_ang": 1.49, "bond_order": 0.96, "charge": -0.11, "angle_from_the_leaving_atom": 109}, {"atoms": "Si2–H11", "group": "H", "length_ang": 1.486, "bond_order": 0.96, "charge": -0.11, "angle_from_the_leaving_atom": 110}]}, {"point": "saddle 1", "what": "Between the two ends of its descents, Si2–O5 forms.", "unstable_mode_per_cm": "95i", "that_mode_mostly_changes": ["Si2–O5"], "free_energy_at_25_C_kJ_per_mol": {"ωB97M-V": 36.5, "PBE0-D3(BJ)": 41.5, "r²SCAN-D4": 38.2, "LC-ωPBE-D3(BJ)": 42.8, "CCSD(T)": 42.4, "ωB97M-V in C-PCM": 27.6}, "energy_without_thermal_terms_by_ωB97M-V_kJ_per_mol": -21.0, "centre": "Si2", "centre's_charge": 0.3, "centre's_neighbours": [{"atoms": "Si2–Si3", "group": "SiH₃, which leaves", "length_ang": 2.338, "bond_order": 0.99, "charge": 0.38}, {"atoms": "Si2–Si1", "group": "SiH₃", "length_ang": 2.338, "bond_order": 0.99, "charge": 0.38, "angle_from_the_leaving_atom": 116}, {"atoms": "Si2–O5", "group": "OH", "length_ang": 2.275, "bond_order": 0.17, "charge": -0.91, "hydrogen_bonds_accepted": 2, "angle_from_the_leaving_atom": 81}, {"atoms": "Si2–H10", "group": "H", "length_ang": 1.535, "bond_order": 0.84, "charge": -0.24, "angle_from_the_leaving_atom": 101}, {"atoms": "Si2–H11", "group": "H", "length_ang": 1.486, "bond_order": 0.94, "charge": -0.14, "angle_from_the_leaving_atom": 118}]}, {"point": "intermediate 1", "what": "an adduct", "molecules": "Si₃H₉O⁻ + 2 H₂O", "free_energy_at_25_C_kJ_per_mol": {"ωB97M-V": 22.5, "PBE0-D3(BJ)": 26.4, "r²SCAN-D4": 24.3, "LC-ωPBE-D3(BJ)": 29.7, "CCSD(T)": 27.7, "ωB97M-V in C-PCM": 11.2}, "energy_without_thermal_terms_by_ωB97M-V_kJ_per_mol": -33.1, "centre": "Si2", "centre's_charge": 0.41, "centre's_neighbours": [{"atoms": "Si2–Si3", "group": "SiH₃, which leaves", "length_ang": 2.349, "bond_order": 0.96, "charge": 0.33}, {"atoms": "Si2–Si1", "group": "SiH₃", "length_ang": 2.348, "bond_order": 0.96, "charge": 0.33, "angle_from_the_leaving_atom": 117}, {"atoms": "Si2–O5", "group": "OH", "length_ang": 1.899, "bond_order": 0.36, "charge": -0.89, "hydrogen_bonds_accepted": 2, "angle_from_the_leaving_atom": 95}, {"atoms": "Si2–H10", "group": "H", "length_ang": 1.596, "bond_order": 0.72, "charge": -0.29, "angle_from_the_leaving_atom": 86}, {"atoms": "Si2–H11", "group": "H", "length_ang": 1.498, "bond_order": 0.9, "charge": -0.17, "angle_from_the_leaving_atom": 122}]}, {"point": "saddle 2", "what": "Between the two ends of its descents, Si2–Si3 breaks.", "unstable_mode_per_cm": "107i", "that_mode_mostly_changes": ["Si2–Si3"], "free_energy_at_25_C_kJ_per_mol": {"ωB97M-V": 38.4, "PBE0-D3(BJ)": 42.7, "r²SCAN-D4": 41.1, "LC-ωPBE-D3(BJ)": 54.4, "CCSD(T)": 43.8, "ωB97M-V in C-PCM": 26.8}, "energy_without_thermal_terms_by_ωB97M-V_kJ_per_mol": -11.3, "centre": "Si2", "centre's_charge": 0.65, "centre's_neighbours": [{"atoms": "Si2–Si3", "group": "SiH₃, which leaves", "length_ang": 2.726, "bond_order": 0.53, "charge": -0.02}, {"atoms": "Si2–Si1", "group": "SiH₃", "length_ang": 2.347, "bond_order": 0.95, "charge": 0.32, "angle_from_the_leaving_atom": 85}, {"atoms": "Si2–O4", "group": "OH", "length_ang": 1.73, "bond_order": 0.61, "charge": -0.85, "hydrogen_bonds_accepted": 2, "angle_from_the_leaving_atom": 87}, {"atoms": "Si2–H10", "group": "H", "length_ang": 1.498, "bond_order": 0.88, "charge": -0.18, "angle_from_the_leaving_atom": 84}, {"atoms": "Si2–H11", "group": "H", "length_ang": 1.535, "bond_order": 0.75, "charge": -0.26, "angle_from_the_leaving_atom": 175}]}, {"point": "intermediate 2", "what": "an intermediate with the bond broken and a new group on the centre", "molecules": "Si₂H₆O + SiH₃⁻ + 2 H₂O", "free_energy_at_25_C_kJ_per_mol": {"ωB97M-V": 21.0, "PBE0-D3(BJ)": 29.5, "r²SCAN-D4": 26.8, "LC-ωPBE-D3(BJ)": 41.9, "CCSD(T)": 27.7, "ωB97M-V in C-PCM": 9.8}, "energy_without_thermal_terms_by_ωB97M-V_kJ_per_mol": -30.5, "centre": "Si2", "centre's_charge": 0.84, "centre's_neighbours": [{"atoms": "Si2–Si3", "group": "SiH₃, which leaves", "length_ang": 4.072, "bond_order": 0.03, "charge": -0.25}, {"atoms": "Si2–Si1", "group": "SiH₃", "length_ang": 2.352, "bond_order": 0.97, "charge": 0.33, "angle_from_the_leaving_atom": 70}, {"atoms": "Si2–O4", "group": "OH", "length_ang": 1.665, "bond_order": 0.75, "charge": -0.91, "hydrogen_bonds_accepted": 1, "angle_from_the_leaving_atom": 49}, {"atoms": "Si2–H10", "group": "H", "length_ang": 1.49, "bond_order": 0.9, "charge": -0.17, "angle_from_the_leaving_atom": 103}, {"atoms": "Si2–H11", "group": "H", "length_ang": 1.486, "bond_order": 0.93, "charge": -0.16, "angle_from_the_leaving_atom": 147}]}, {"point": "saddle 3", "what": "Between the two ends of its descents, H15 moves from O4 to Si3.", "unstable_mode_per_cm": "1037i", "that_mode_mostly_changes": ["O4–H15", "Si3–H15"], "free_energy_at_25_C_kJ_per_mol": {"ωB97M-V": 25.0, "PBE0-D3(BJ)": 28.6, "r²SCAN-D4": 20.0, "LC-ωPBE-D3(BJ)": 41.7, "CCSD(T)": 31.0, "ωB97M-V in C-PCM": 13.6}, "energy_without_thermal_terms_by_ωB97M-V_kJ_per_mol": -15.6, "centre": "Si2", "centre's_charge": 0.85, "centre's_neighbours": [{"atoms": "Si2–Si3", "group": "SiH₃, which leaves", "length_ang": 4.063, "bond_order": 0, "charge": -0.02}, {"atoms": "Si2–Si1", "group": "SiH₃", "length_ang": 2.358, "bond_order": 0.96, "charge": 0.31, "angle_from_the_leaving_atom": 70}, {"atoms": "Si2–O4", "group": "OH", "length_ang": 1.639, "bond_order": 0.82, "charge": -0.97, "hydrogen_bonds_accepted": 1, "angle_from_the_leaving_atom": 43}, {"atoms": "Si2–H10", "group": "H", "length_ang": 1.493, "bond_order": 0.9, "charge": -0.18, "angle_from_the_leaving_atom": 130}, {"atoms": "Si2–H11", "group": "H", "length_ang": 1.494, "bond_order": 0.89, "charge": -0.19, "angle_from_the_leaving_atom": 122}], "other_changing_bonds": [{"atoms": "Si3–H15", "length_ang": 1.864, "bond_order": 0.51}, {"atoms": "O4–H15", "length_ang": 1.21, "bond_order": 0.41}], "other_imaginary_modes_counted_as_real_per_cm": ["7i"]}, {"point": "the products' complex", "molecules": "Si₂H₅O⁻ + SiH₄ + 2 H₂O", "free_energy_at_25_C_kJ_per_mol": {"ωB97M-V": -77.3, "PBE0-D3(BJ)": -56.4, "r²SCAN-D4": -69.1, "LC-ωPBE-D3(BJ)": -62.8, "CCSD(T)": -73.7, "ωB97M-V in C-PCM": -79.7}, "energy_without_thermal_terms_by_ωB97M-V_kJ_per_mol": -121.3, "centre": "Si2", "centre's_charge": 0.87, "centre's_neighbours": [{"atoms": "Si2–Si3", "group": "SiH₄, which leaves", "length_ang": 4.167, "bond_order": 0, "charge": 0.58}, {"atoms": "Si2–Si1", "group": "SiH₃", "length_ang": 2.364, "bond_order": 0.94, "charge": 0.29}, {"atoms": "Si2–O4", "group": "O", "length_ang": 1.608, "bond_order": 0.94, "charge": -1.08, "hydrogen_bonds_accepted": 2}, {"atoms": "Si2–H10", "group": "H", "length_ang": 1.504, "bond_order": 0.86, "charge": -0.21}, {"atoms": "Si2–H11", "group": "H", "length_ang": 1.501, "bond_order": 0.87, "charge": -0.21}]}], "barrier": {"at_25_C_kJ_per_mol": {"ωB97M-V": 38.4, "PBE0-D3(BJ)": 42.7, "r²SCAN-D4": 41.1, "LC-ωPBE-D3(BJ)": 54.4, "CCSD(T)": 43.8, "ωB97M-V in C-PCM": 37.8}, "range_over_the_methods_kJ_per_mol": 16.6, "that_range_as_percent_of_ωB97M-V's_barrier": 43, "by_ωB97M-V_it_runs": "from the separate reactants to saddle 2", "its_parts_by_ωB97M-V_kJ_per_mol": {"energy_in_a_vacuum": -110.7, "the_continuum": 99.4, "zero_point_energy": 6.4, "thermal_enthalpy": 2.6, "minus_T_times_entropy": 40.7}, "the_same_rise_by_the_structures'_B3LYP-D4_kJ_per_mol": 60.6}, "rates": [{"celsius": 25, "barrier_by_ωB97M-V_kJ_per_mol": 38.4, "log10_of_the_rate_per_second_with_1_mol_per_L_of_etchant": {"ωB97M-V": 6.1, "PBE0-D3(BJ)": 5.3, "r²SCAN-D4": 5.6, "LC-ωPBE-D3(BJ)": 3.3, "CCSD(T)": 5.1, "ωB97M-V in C-PCM": 6.2}, "log10_of_the_dilute_rate_constant_from_the_separate_reactants_by_ωB97M-V_L_per_mol_s": 6.1}, {"celsius": 80, "barrier_by_ωB97M-V_kJ_per_mol": 46.5, "log10_of_the_rate_per_second_with_1_mol_per_L_of_etchant": {"ωB97M-V": 6.0, "PBE0-D3(BJ)": 5.4, "r²SCAN-D4": 5.6, "LC-ωPBE-D3(BJ)": 3.6, "CCSD(T)": 5.2, "ωB97M-V in C-PCM": 6.1}}], "net_reaction": {"about": "That bond's reaction with the neutral reagent, between separate molecules in the continuum with no explicit water, each at 1 mol/L but for water, which is pure. Against eight measured equilibria, ωB97M-V's net reactions are 28 kJ/mol (109%) too favourable for the four in which HF replaces a borate's OH, and 6 (47%) off on average for the rest.", "smiles": "O + [SiH3][SiH2][SiH3] >> O[SiH2][SiH3] + [SiH4]", "free_energy_at_25_C_kJ_per_mol": {"ωB97M-V": -72.9, "PBE0-D3(BJ)": -51.1, "r²SCAN-D4": -63.9, "LC-ωPBE-D3(BJ)": -58.8, "CCSD(T)": -66.5, "ωB97M-V in C-PCM": -77.0}, "energy_without_thermal_terms_by_ωB97M-V_kJ_per_mol": -57.0}, "starts_in_the_search": 8534, "series": ["Si–SiH₃, with H or SiH₃ on the centre, in which what changes is the number of SiH₃ groups on the centre", "Si(SiH₃)–SiH₃, with H or OH on the centre, in which what changes is the number of OH groups on the centre", "Si(SiH₃)–SiH₃, with H or F on the centre, in which what changes is the number of F groups on the centre", "MH₂ with two M′H₃ groups, one of which leaves, in which what changes is the elements M and M′", "SiH₂(SiH₃)–SiH₃ with each etchant"], "structures_ang": {"the separate cluster": ["Si 0.111 -1.782 0.814", "Si -0.860 0.305 0.353", "Si 0.521 1.559 -1.073", "H 0.327 -2.533 -0.451", "H 1.427 -1.596 1.481", "H -0.759 -2.597 1.703", "H -2.189 0.105 -0.289", "H -1.071 1.049 1.626", "H -0.070 2.893 -1.359", "H 0.709 0.839 -2.360", "H 1.854 1.757 -0.445"], "the reactants' complex": ["Si 1.592 1.260 1.234", "Si -0.565 1.480 0.335", "Si -0.482 1.400 -2.009", "O -2.114 -1.926 -1.138", "O 0.231 -2.056 2.179", "O 0.329 -2.272 -0.390", "H 2.383 2.476 0.898", "H 2.290 0.082 0.660", "H 1.558 1.123 2.714", "H -1.123 2.799 0.749", "H -1.467 0.421 0.858", "H 0.261 0.201 -2.472", "H 0.226 2.608 -2.516", "H -1.845 1.378 -2.602", "H -2.481 -1.263 -0.535", "H 1.143 -1.974 2.493", "H 0.307 -2.122 1.155", "H 0.890 -1.580 -0.768", "H -1.134 -2.035 -0.842"], "saddle 1": ["Si 1.648 -1.342 -1.138", "Si -0.452 -1.279 -0.112", "Si -0.440 -1.108 2.219", "O -1.957 2.304 0.946", "O 0.090 0.922 0.075", "O 0.059 2.079 -2.273", "H 2.112 -2.723 -1.470", "H 2.697 -0.741 -0.267", "H 1.656 -0.578 -2.418", "H -0.894 -2.739 -0.287", "H -1.565 -0.631 -0.853", "H 0.841 -0.528 2.713", "H -1.536 -0.228 2.714", "H -0.607 -2.420 2.914", "H -1.152 1.777 0.627", "H -2.070 3.002 0.285", "H 0.903 1.111 0.566", "H 0.107 1.619 -1.371", "H 0.558 1.503 -2.869"], "intermediate 1": ["Si 1.637 -1.277 -1.305", "Si -0.353 -0.770 -0.167", "Si -0.394 -1.235 2.136", "O -2.020 2.289 1.321", "O 0.023 1.080 0.037", "O 0.269 2.299 -2.349", "H 2.281 -2.477 -0.690", "H 2.691 -0.218 -1.364", "H 1.357 -1.651 -2.725", "H -0.747 -2.302 -0.378", "H -1.580 -0.320 -0.899", "H -1.784 -1.551 2.589", "H 0.412 -2.461 2.420", "H 0.106 -0.178 3.068", "H -1.266 1.847 0.842", "H -2.802 1.778 1.065", "H 0.832 1.256 0.544", "H 0.199 1.848 -1.462", "H 1.141 2.044 -2.684"], "saddle 2": ["Si -2.450 -0.141 -0.509", "Si -0.178 0.343 -0.846", "Si 0.089 -2.340 -1.247", "O 1.020 0.195 0.392", "O 3.083 2.030 0.657", "O 0.183 1.260 2.836", "H -3.381 1.028 -0.603", "H -2.956 -1.176 -1.457", "H -2.634 -0.701 0.863", "H 0.166 0.437 -2.301", "H -0.214 1.849 -0.551", "H -0.649 -3.369 -0.416", "H -0.479 -2.603 -2.623", "H 1.456 -2.990 -1.358", "H 1.326 -0.721 0.509", "H 2.909 2.472 1.501", "H 2.343 1.387 0.562", "H 0.486 0.886 1.978", "H -0.120 2.153 2.614"], "intermediate 2": ["Si -2.292 0.538 -0.309", "Si -0.548 1.549 -1.520", "Si 0.481 -2.276 -0.572", "O 0.931 0.872 -1.163", "O 1.983 1.560 1.287", "O 0.732 -0.497 2.707", "H -3.518 1.379 -0.419", "H -2.624 -0.817 -0.821", "H -1.940 0.426 1.131", "H -0.837 1.462 -2.979", "H -0.450 2.988 -1.165", "H -0.562 -3.093 -1.322", "H 1.579 -3.331 -0.521", "H -0.075 -2.516 0.834", "H 0.880 -0.149 -1.030", "H 2.946 1.449 1.259", "H 1.675 1.352 0.373", "H 1.189 0.224 2.216", "H 0.450 -1.120 2.014"], "saddle 3": ["Si -0.118 2.966 0.168", "Si 0.804 1.306 1.566", "Si 0.052 -0.209 -2.128", "O 0.853 -0.162 0.840", "O -1.341 -3.384 -0.555", "O -0.248 -2.394 1.796", "H -1.531 2.674 -0.197", "H -0.106 4.271 0.891", "H 0.652 3.150 -1.092", "H -0.013 1.259 2.815", "H 2.165 1.764 1.977", "H -1.050 0.720 -2.585", "H -0.480 -1.535 -2.645", "H 1.117 0.076 -3.163", "H 0.546 -0.178 -0.330", "H -1.026 -2.768 -1.237", "H -0.944 -3.044 0.283", "H 0.195 -1.555 1.485", "H 0.474 -2.958 2.112"], "the products' complex": ["Si 1.067 -1.872 -1.535", "Si -0.769 -1.662 -0.061", "Si 1.477 1.567 1.315", "O -1.500 -0.234 -0.178", "O -2.651 0.868 1.901", "O -0.861 1.342 -2.170", "H 2.066 -0.777 -1.374", "H 1.794 -3.159 -1.319", "H 0.639 -1.858 -2.964", "H -1.669 -2.825 -0.375", "H -0.253 -1.955 1.317", "H 2.647 2.266 1.907", "H 0.246 2.004 2.018", "H 1.382 1.912 -0.123", "H -2.192 0.440 1.109", "H -1.946 1.344 2.364", "H 1.652 0.105 1.472", "H -0.028 1.757 -1.906", "H -1.100 0.739 -1.397"]}, "run_times": ["search by a learned potential (OrbMol-v2) plus a model of solvation, 3 runs (8 to 19 atoms): 46 to 994 s each on 16 vCPUs (AMD EPYC, Intel Xeon).", "convergence of saddles, with the descents to their ends, by B3LYP-D4 in C-PCM water, in PySCF, 4 runs (19 atoms): 220 to 684 s each on 8 vCPUs (AMD EPYC, Intel Xeon).", "relaxation of the lowest candidates by B3LYP-D4 in C-PCM water, in PySCF, 4 runs (19 atoms): 170 to 365 s each on 8 vCPUs (AMD EPYC, Intel Xeon).", "vibrations by B3LYP-D4 in C-PCM water, in PySCF, 7 runs (19 atoms): 212 to 357 s each on 16 vCPUs (AMD EPYC, Intel Xeon).", "def2-TZVPD single points in PySCF, in four functionals in SMD water, and in ωB97M-V also in C-PCM and a vacuum, 13 runs (3 to 19 atoms): 18 to 405 s each on 4 vCPUs (AMD EPYC, Intel Xeon).", "relaxation of the lowest candidates by B3LYP-D4 in C-PCM water, in PySCF, 5 runs (3 to 11 atoms): 15 to 51 s each on 4 vCPUs (AMD EPYC).", "vibrations by B3LYP-D4 in C-PCM water, in PySCF, 5 runs (3 to 11 atoms): 7 to 121 s each on 4 vCPUs (AMD EPYC).", "search by a learned potential (OrbMol-v2) plus a model of solvation, 3 runs (3 to 9 atoms): 10 to 26 s each on 4 vCPUs (AMD EPYC)."]}